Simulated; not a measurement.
{"formula": "CaAg2(CO3)2", "space_group": "R-3", "property": "spin–orbit splittings at the band edges", "method": {"name": "r²SCAN with spin–orbit coupling", "program": "dft", "known_error": "In our tests on 11 semiconductors with no atom heavier than tellurium, r²SCAN's split-off energies were typically 5% under the measured ones (in Carrier and Wei, arXiv:cond-mat/0403409), while its gaps are usually too narrow, and its spin splittings have had only one test against measurement (Sakano et al., arXiv:1205.3005)."}, "notes": ["The bands, and so the gap, were made self-consistent with spin–orbit coupling, with no atom moved.", "The crystal has an inversion, which with time reversal keeps every level twofold, so no band's spins are split.", "Coordinates of k are in the reciprocal axes of the conventional cell.", "The remaining notes are on the crystal's structure and ground state.", "r²SCAN puts Cu's and Ag's filled d levels too high, so such a compound's gap is typically 0.8 to 1.5 eV too narrow, and can close."], "structure": {"cell": {"a": 5.183, "c": 17.741}, "sites": [["Ag", "6c", 0, 0, 0.199], ["Ca", "3a", 0, 0, 0], ["C", "6c", 0, 0, 0.4143], ["O", "18f", 0.0547, 0.271, 0.5855]], "relaxed_in": "r²SCAN", "starting_structure": "a calculated one, made by putting other elements into a structure from the Materials Project or the Crystallography Open Database and relaxing it with the learned potential PET-OMat"}, "values": {"r²SCAN_gap_without_the_coupling_eV": 2.0, "r²SCAN_gap_with_the_coupling_eV": 1.98, "valence_top_at": "near k = (0.4, 0.07, 0.92)", "conduction_bottom_at": "Γ", "valence_spin_splitting_meV": 0, "valence_spin_splitting_coefficient_α_eV_Å": 0, "conduction_spin_splitting_meV": 0, "conduction_spin_splitting_coefficient_α_eV_Å": 0}, "ground_state": {"method": "r²SCAN", "program": "dft", "energy_above_hull_meV_per_atom": 27, "magnetic_order": "none"}, "notes_on_the_results": {"notes": ["Without the coupling, neither edge is a threefold level that lies clear of the other bands, so no split-off energy is given."]}, "run_times": {"this_property": ["r²SCAN+SOC single point with band energies (11 atoms, 81 k-points, with a search for the band edges over many further k-points): 9 s on 16 vCPUs (AMD EPYC)."]}}